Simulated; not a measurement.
{"formula": "Ba8Rh2Ag", "space_group": "C2/m", "property": "Bader charges", "method": {"name": "r²SCAN, with Bader's analysis of the density", "program": "our DFT code", "known_error": "In our tests on over 100 crystals, our DFT code's and VASP's mean charges of an element differed by 0.01 e in the median, and by about 0.3 e at most, in perchlorates, where our DFT code's match a calculation with all the electrons."}, "notes": ["Sites are numbered by element in the order of the structure's list, and are given only where an element's atoms differ by 0.05 e or more.", "A Bader charge is not an oxidation state: in a salt it's usually smaller, and in an alloy it also counts how the atoms share the space.", "Our own script averages the atoms' charges, and gives any maximum of the density on a bond between two like atoms of a non-metal or metalloid to those atoms."], "caution": "Some of these results are doubtful; see the notes after them.", "structure": {"cell": {"a": 17.161, "b": 8.048, "c": 7.614, "beta": 106.78}, "sites": [["Ba", "4i", 0.1791, 0, 0.3926], ["Ba", "4i", 0.4156, 0, 0.7158], ["Ba", "8j", 0.1369, 0.2439, 0.8589], ["Rh", "4i", 0.2694, 0, 0.7929], ["Ag", "2a", 0, 0, 0]], "relaxed_in": "r²SCAN", "starting_structure": "a calculated one from the Alexandria database"}, "values": {"mean_charges_e": null}, "ground_state": {"method": "r²SCAN", "program": "our DFT code", "energy_above_hull_meV_per_atom": 94, "magnetic_order": "ferromagnetic", "kind_of_order_is_decided_in_this_method": false}, "notes_on_the_results": {"notes": ["A run for this analysis departs from the ground state's: a moment differs by 0.35 μB. So one of the two isn't converged, or they are in different states. For that reason its figures, which follow, don't count as the crystal's values.", "Bader charges, in e, as each element's mean: Ba +0.71, Rh −2.04 and Ag −1.57.", "Where an element's atoms differ, their charges by site are: Ba1 +0.88, Ba2 +0.34 and Ba3 +0.80.", "The atoms' regions have mean volumes, in Å³, of: Ba 44.3, Rh 45.7 and Ag 57.5.", "The remaining notes are on the crystal's structure and ground state.", "The magnetic order is undecided, since no order with opposed spins was tried. DFT often gives a metal weak moments that the real one lacks, so this one's may not be real."]}, "run_times": {"this_property": ["Our DFT code, r²SCAN single point with Bader charges (11 atoms, 192 k-points, spin-polarised): 1.9 min on 16 vCPUs (Intel Xeon)."]}}